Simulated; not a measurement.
{"formula": "B6C", "space_group": "R-3m", "property": "orbital make-up of the electronic states", "method": {"name": "r²SCAN, with Löwdin's projections of the states", "program": "our DFT code", "known_error": "In our tests on 61 crystals, our DFT code and VASP agreed within 0.05 eV on a centre and 1 point on a share nine times in ten, but another choice of orbitals often changes a share by 10 to 60% of itself, and typically moves a centre by 0.1 eV, or by 0.3 for an early metal's d and 0.7 for a metal's p."}, "notes": ["Our DFT code projects the states on free atoms' orbitals, made orthogonal by Löwdin's method, and our own script averages over energy, so counts and shares are approximate.", "A shell's centre is the mean energy of the middle 80% of its filled states, over all its element's atoms, and its marks are the means around their 10% and 90% points. Its count includes its share of the bonds, so a formally empty shell has one too.", "Energies are from the Fermi level, and states are counted down to −17 eV. A shell may have gaps between its marks, so its centre is a mean and needn't be a level. Weight in a distant band can pull a mark far out, and the centre too.", "Densities of states are of both spins, and are converged to about 5%, except beside narrow peaks and in dips. Those at the Fermi level are averaged over about 0.1 eV, so beside a steep edge they take in its tail.", "The rest of the states lies in shells that aren't named, such as most elements' outer s, or in no orbital, as between the atoms."], "values": {"filled_shells": {"B 2p": {"electrons_per_atom": 2.3, "centre_eV": null, "lower_mark_eV": null, "upper_mark_eV": -0.9}, "C 2p": {"electrons_per_atom": 2.9, "centre_eV": -3.91, "lower_mark_eV": -7.9, "upper_mark_eV": -1.1}}, "states_at_the_fermi_level_per_eV_per_atom": 0.084, "mean_states_per_eV_per_atom_in_ranges_from_the_fermi_level": {"−1.5 to 0 eV": 0.31, "−0.3 to 0 eV": 0.23, "0 to 0.3 eV": 0.029, "0 to 1.5 eV": 0.085}, "shares_at_the_fermi_level_percent": {"B 2p": 84, "C 2p": 11, "the rest": 5}, "states_at_the_fermi_level_per_eV_per_atom_of_its_element": {"B 2p": 0.083, "C 2p": 0.066}}, "structure": {"cell": {"a": 5.541, "c": 12.218}, "sites": [["B", "18h", 0.1125, 0.8875, 0.3886], ["B", "18h", 0.1601, 0.8399, 0.1409], ["C", "6c", 0, 0, 0.1307]], "relaxed_in": "r²SCAN", "starting_structure": "a calculated one from the Open Quantum Materials Database"}, "ground_state": {"method": "r²SCAN", "program": "our DFT code", "energy_above_hull_meV_per_atom": 54, "magnetic_order": "none"}, "notes_on_the_results": {"notes": ["Part of B 2p lies far down, among the s bands, which pull its lower mark down to −11.3 eV, and can pull its centre too, which comes out at −4.49 eV, so neither is given as a value.", "Within 1.5 eV of the Fermi level the density of states, per eV and atom and averaged over about 0.1 eV, is highest (0.45) at −1.40 eV. Within 1.5 eV of the Fermi level it is lowest (0.020) at +0.25 eV."]}, "run_times": {"this_property": ["Our DFT code, r²SCAN single point with density of states (14 atoms, 8×8×8 k-mesh, 15×15×15 k-mesh for the density of states): 7 s on 16 vCPUs (AMD EPYC)."]}}